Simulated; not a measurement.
{"formula": "Na3TiF8", "space_group": "Cmcm", "property": "electric field gradients and quadrupole couplings", "method": {"name": "r²SCAN", "program": "dft", "known_error": "In our tests on 74 crystals, none a known magnet or with a U, 83 quadrupole couplings lay typically 10% from the measured ones, but small ones can be far off, and in four salts with nearly degenerate d orbitals Fe's Mössbauer splittings were mostly 1.6 to 3 times too large."}, "notes": ["The gradients are for atoms at rest. Vzz is the tensor's principal value of largest size. A coupling is the size of eQVzz/h, for the isotope's tabulated quadrupole moment Q (Stone, IAEA, INDC(NDS)-0833, 2021). A site's number counts its element's sites in the structure's order.", "The gradients are those of the magnetic state, whose order, uneven filling of the orbitals or slight distortion can give a site a gradient or an asymmetry that the structure's symmetry forbids. Where it makes a site's atoms differ, the largest is given. An NQR line leaves out the hyperfine field of that order, which would split it.", "The remaining notes are on the crystal's structure and ground state.", "Where the moments lie on non-metals, the gap in r²SCAN can be far narrower than a hybrid functional's.", "r²SCAN can choose the wrong magnetic order, or give one to a crystal that really has none."], "caution": "Some of these results are doubtful; see the notes after them.", "values": {"sites": {"Na1": {"Vzz_1e21_V_per_m2": -0.39, "asymmetry": 0.43, "Vzz_axis": "along b", "isotope": "23Na", "quadrupole_coupling_size_MHz": 0.97, "highest_NQR_line_MHz": 0.5}, "Na2": {"Vzz_1e21_V_per_m2": -1.07, "asymmetry": 0.86, "Vzz_axis": "along b", "isotope": "23Na", "quadrupole_coupling_size_MHz": 2.68, "highest_NQR_line_MHz": 1.5}, "Ti": {"Vzz_1e21_V_per_m2": -1.45, "asymmetry": 0.82, "isotope": "49Ti", "quadrupole_coupling_size_MHz": 8.66, "highest_NQR_line_MHz": 1.72}, "F1": {"Vzz_1e21_V_per_m2": 26.0, "asymmetry": 0.0}, "F2": {"Vzz_1e21_V_per_m2": 4.46, "asymmetry": 0.11}, "F3": {"Vzz_1e21_V_per_m2": 4.13, "asymmetry": 0.08}, "F4": {"Vzz_1e21_V_per_m2": 4.01, "asymmetry": 0.37}}}, "structure": {"cell": {"a": 7.155, "b": 13.709, "c": 6.513}, "sites": [["Na", "4c", 0, 0.1766, 0.25], ["Na", "8g", 0.2488, 0.906, 0.25], ["Ti", "4c", 0, 0.654, 0.25], ["F", "8f", 0, 0.0708, 0.528], ["F", "8f", 0, 0.3453, 0.0396], ["F", "8g", 0.1847, 0.5599, 0.25], ["F", "8g", 0.1904, 0.748, 0.25]], "relaxed_in": "r²SCAN", "starting_structure": "a calculated one from the Alexandria database"}, "ground_state": {"method": "r²SCAN", "program": "dft", "energy_above_hull_meV_per_atom": 26, "magnetic_order": "antiferromagnetic", "kind_of_order_is_decided_in_this_method": false}, "notes_on_the_results": {"notes": ["Where the asymmetry is near 1, Vzz's sign and axis say little.", "The remaining notes are on the crystal's structure and ground state.", "Learned potentials relaxed some other structures of this formula and put them higher, and DFT didn't calculate them, so one may still be lower.", "The magnetic order is undecided, since the lowest states are too close to rank with confidence.", "The gap depends on the order: in r²SCAN and on the same k-points, another state, with a net moment of 1.0 μB per formula unit, has a gap that is 0.28 eV narrower."]}, "run_times": {"this_property": ["r²SCAN single point with electric field gradients (24 atoms, 128 k-points, spin-polarised): 34 s on 16 vCPUs (Intel Xeon)."]}}